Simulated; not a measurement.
{"step": "H2O* → OH* + H*", "covered_by": "acac*, 3 in the cell, or 1.6 a nm²", "abbreviations": {"acac": "acetylacetonate, C5H7O2"}, "face": "Ir(211)", "about": "Part of a network of reactions for the thermal atomic layer deposition of Ir on itself. The slab was cut from the crystal at rev-vdW-DF2's lattice (a = 3.859 Å), and is 8.5 Å thick, with its lowest 50% of atoms held. It has (111) terraces three atoms wide, between (100) steps. In rev-vdW-DF2's tests of this slab with Cl, CO and an adatom, a finer k-mesh than the energies' moved an energy of adsorption by up to 0.008 eV (0.4%), a wider cell (where the site was the same) by 0.009 eV (0.5%), and more held layers by 0.02 eV (1.2%), where the percentages are of those energies' mean size.", "method": "Plane-wave PAW DFT in our DFT code. rev-vdW-DF2 made the structures and vibrations, from starts that learned potentials proposed, and r²SCAN+rVV10, optB88-vdW and RPBE are single points on those structures. optB88-vdW is close kin to rev-vdW-DF2, so their agreement shows little. RPBE has no dispersion, so it binds large fragments too weakly, to the slab and to each other. A star marks what is adsorbed. Energies are electronic, with no zero-point energy unless they say so. PET-MAD ran with D3 dispersion. The slab is Ir120, with its lowest 60 atoms held, in a cell of 1.82 nm² by 27.5 Å, with a dipole correction. Its k-mesh is 2×2 shifted for structures and 2×2 shifted for energies, which are extrapolated from a Gaussian smearing of 0.2 eV. Each energy had a search for lower electronic states. rev-vdW-DF2's also tested for a magnet, and the other methods have spin only where it found one. In a bond or a structure the slab's atoms are marked (s) and the layer's (l), and z is from the slab's highest atom under the layer alone. Atoms count as bonded within 1.22 times the sum of their covalent radii plus 0.1 Å, and hollows of different stacking aren't told apart. Wavenumbers are with the slab held still, so by the reduced mass the stretch of a bond to one of its atoms is too low, by up to about half where that atom is much the lighter. The layer is held still too, so the stretch of a heavy atom's bond to one of its light atoms can be several times too low. The layer's copies are spectators, and whatever the equation names is added to them. Every structure has that same count, which stay whole on the slab but are arranged anew, and its energy is taken against the layer alone, as its own search arranged it, which needn't be the lowest way. What is added can squeeze the spectators into the rest of a small cell, which can cost more than on a wide face at this coverage. Only a metal atom that is added, bare or in a complex, may bond to spectators, and not if one of its ligands is their like. Any other bond to one counts as another species, and so as another step. Whether such a layer would form, or last at a process's temperature, isn't tested here. Each reactant and product is at its lowest found, in a cell of its own with the whole layer.", "the_layer_alone_in_rev-vdW-DF2": {"copies_by_their_bonds": {"C to 1 Ir (×2); O to 1 Ir (×2)": 2, "C to 1 Ir (×3); O to 1 Ir (×2)": 1}}, "search": "The learned potential PET-MAD began 18 scans and 40 guesses with the bonds half made, tried tops in 64 further arrangements of the spectators, and refined the lowest. DFT tried 3 of its lowest paths, and a lower one may exist. Moves between sites, of the spectators too, are taken to be faster than the step.", "known_errors": ["Against 15 barriers of small molecules on Ru, Rh, Ir and NiAl, derived from measurements (three are those of functionals that match molecular beams, one of them RPBE), the mean absolute error was 0.41 eV (46% of the mean size) in rev-vdW-DF2, 0.50 (55%) in r²SCAN+rVV10, 0.35 (39%) in optB88-vdW and 0.16 (18%) in RPBE. On average rev-vdW-DF2 put the 7 from the gas 0.56 eV (77%) too low, the 5 splittings on the surface 0.29 eV (31%) too low and the 3 recombinations 0.28 eV (22%) too high. In rev-vdW-DF2, 29 differences between them of over 0.2 eV (0.87 on average) were 58% off, and 86% had the right sign. So rev-vdW-DF2 missed our pass mark (0.2 eV and 25%, with differences under 50% off and 85% right in sign). RPBE met it. Trends between faces are barely tested. No measured case had a halogen, a precursor or a large ligand, or was on Mo or a silicide.", "That check is of clean faces. Among spectators only two values were checked, water's binding among O on Ru and CO's barrier to burning among O on Rh (with 0.44 of a layer, against the measured 0.5), and the mean absolute error was 0.18 eV (20% of the mean size) in rev-vdW-DF2, 0.33 (37%) in r²SCAN+rVV10, 0.18 (21%) in optB88-vdW and 0.27 (30%) in RPBE. These are too few for a pass.", "A lower arrangement may exist. A fragment that is no step's reactant has seldom had such a start.", "Of 161 random states and tops on covered faces, a search twice as long from another seed found one lower by over 0.1 eV for 29 (18%), by 1.12 eV at most, and only a higher one for 25. It found one for 1 of the 2 that had none.", "In 14 random cases with no spin in the narrower cells, VASP's r²SCAN+rVV10 gave the saddles' heights over their two ends within 0.008 eV of this program's on average (1.0% of their mean size), and 0.04 eV at worst."], "outcome": "The top is a saddle that was converged on DFT's forces, with a negative curvature along its mode. DFT relaxations from its two sides gave the structures before and after it. Those could stop at 0.05 eV/Å, so either may be a shelf and no true minimum.", "top_above_the_reactants_eV": {"covered": {"rev-vdW-DF2": 0.77, "r²SCAN+rVV10": 0.8, "optB88-vdW": 0.8, "RPBE": 1.05, "range": "0.28 eV, 33% of their mean size (0.03 eV without RPBE)"}, "clean": {"rev-vdW-DF2": 0.62, "r²SCAN+rVV10": 0.68, "optB88-vdW": 0.63, "RPBE": 0.64}}, "top_above_the_free_molecule_eV": {"covered": {"rev-vdW-DF2": -0.05, "r²SCAN+rVV10": -0.2, "optB88-vdW": -0.04, "RPBE": 0.73, "range": "0.93 eV, 365% of their mean size (0.16 eV without RPBE)", "signs": "differ, but only by RPBE's"}, "clean": {"rev-vdW-DF2": -0.11, "r²SCAN+rVV10": -0.21, "optB88-vdW": -0.07, "RPBE": 0.36}}, "top_above_the_products_eV": {"covered": {"rev-vdW-DF2": 1.29, "r²SCAN+rVV10": 1.41, "optB88-vdW": 1.28, "RPBE": 1.55, "range": "0.27 eV, 20% of their mean size (0.13 eV without RPBE)"}, "clean": {"rev-vdW-DF2": 1.34, "r²SCAN+rVV10": 1.53, "optB88-vdW": 1.35, "RPBE": 1.3}}, "reaction_energy_eV": {"covered": {"rev-vdW-DF2": -0.52, "r²SCAN+rVV10": -0.61, "optB88-vdW": -0.48, "RPBE": -0.5, "range": "0.13 eV, 25% of their mean size (0.13 eV without RPBE)", "signs": "agree"}, "clean": {"rev-vdW-DF2": -0.73, "r²SCAN+rVV10": -0.84, "optB88-vdW": -0.72, "RPBE": -0.65}}, "rise_of_the_top_from_the_clean_face_eV": {"rev-vdW-DF2": 0.05, "r²SCAN+rVV10": 0.01, "optB88-vdW": 0.04, "RPBE": 0.37, "range": "0.36 eV, 306% of their mean size (0.04 eV without RPBE)", "signs": "too near zero to tell"}, "rates": {"about": "By transition-state theory, at kT/h over the highest in free energy of the top and the two sides, with no tunnelling, diffusion or count of equivalent paths. Where two fragments meet, a constant is per site, and is to be multiplied by both coverages. The adsorbate's atoms vibrate harmonically on a rigid slab, with imaginary modes and those under 50 cm⁻¹ raised to that, which understates the entropy of what is loosely bound. They leave out the layer's own vibrations and the entropy of its arrangements.", "°C": [200, 300, 400], "forward": {"rev-vdW-DF2_zero_point_change_to_the_top_eV": -0.2, "rev-vdW-DF2_prefactor_over_the_top_at_300_°C_per_s": "6.1e+12", "log10_rate_constant_per_s": {"rev-vdW-DF2": [6.7, 7.8, 8.6], "r²SCAN+rVV10": [6.4, 7.6, 8.4], "optB88-vdW": [6.4, 7.5, 8.4], "RPBE": [3.7, 5.3, 6.5], "range": [3.0, 2.5, 2.1], "range_without_RPBE": [0.3, 0.3, 0.2]}}, "backward": {"rev-vdW-DF2_zero_point_change_to_the_top_eV": -0.07, "rev-vdW-DF2_prefactor_over_the_top_at_300_°C_per_s": "1.1e+13", "log10_rate_constant_per_s": {"rev-vdW-DF2": [0.0, 2.3, 4.0], "r²SCAN+rVV10": [-1.4, 1.2, 3.0], "optB88-vdW": [0.0, 2.3, 4.0], "RPBE": [-2.8, 0.0, 2.0], "range": [2.8, 2.3, 2.0], "range_without_RPBE": [1.4, 1.1, 1.0]}}, "from_the_gas": {"about": "Of an ideal gas that is trapped at every collision, and then either leaves or takes this step, on 15 sites a nm². It assumes a free way to where the path begins, which may be a ready hole in the layer, so the real chance may be orders of magnitude lower.", "collisions_per_site_and_s_at_10_Pa": [19000.0, 17000.0, 16000.0], "log10_chance_per_collision_if_the_way_in_is_free": {"rev-vdW-DF2": [-1.4, -1.6, -1.7], "r²SCAN+rVV10": [-0.2, -0.5, -0.7], "optB88-vdW": [-1.6, -1.7, -1.8], "RPBE": [-9.7, -8.4, -7.5], "range": [9.5, 7.9, 6.8], "range_without_RPBE": [1.4, 1.2, 1.1]}}}, "in_rev-vdW-DF2": {"apart": {"H2O*": "O to 1 Ir", "H*": "H to 2 Ir", "OH*": "O to 2 Ir"}, "along_the_path": {"before": {"eV_against_the_top_on_the_structures_mesh": -0.68, "parting_O1–H3_Å": 0.98, "bonded": "O to 1 Ir"}, "top": {"eV_against_the_top_on_the_structures_mesh": 0.0, "parting_O1–H3_Å": 1.39, "bonded": "O to 1 Ir; H to 1 Ir"}, "after": {"eV_against_the_top_on_the_structures_mesh": -0.74, "parting_O1–H3_Å": 2.98, "bonded": "O to 1 Ir; H to 1 Ir"}}, "at_the_top": {"bonds_to_the_slab_Å": {"O1–Ir(s)": [2.09], "H3–Ir(s)": [1.79]}, "own_bonds_Å": {"O1–H2": 0.98}, "bader_charge_e": -0.16, "bader_charges_e": {"O1": -0.96, "H2": 0.56, "H3": 0.24}, "work_function_eV": {"the_layer_alone": 4.23, "with_it": 4.26}, "wavenumbers_cm-1": "1143i 101 201 424 454 804 897 1108 3522", "to_the_nearest_spectators_Å": ["H2–O(l) 2.66", "O1–O(l) 3.95", "H3–H(l) 4.46"], "structure_Å": "O1 0.00 0.00 1.73; H2 0.88 0.42 1.58; H3 0.09 -1.28 1.20; Ir(s) -1.07 0.32 -0.04; Ir(s) -0.58 -2.32 -0.09; O(l) 2.51 2.50 1.32; O(l) -1.11 3.79 1.79; H(l) 3.94 -3.33 2.17"}}, "notes": ["Some of the clean face's values are from a cell of another width."], "doubts": ["The barrier to getting through the layer from the gas has no estimate here, and may be what limits this step."], "run_times": ["a search for a fragment's layers with the learned potential PET-MAD (260 atoms): 10,130 s on 16 vCPUs (AMD EPYC).", "anneals by molecular dynamics, and relaxations with a learned potential, and not DFT (162 atoms): 131 s on one shared H100.", "relaxations with a learned potential, and not DFT (162 atoms): 2 s on one shared H100.", "rev-vdW-DF2 relaxation of a slab in our DFT code, 5 runs (162 atoms): 581 to 1,694 s each on 16 vCPUs (AMD EPYC, Intel Xeon).", "rev-vdW-DF2 single point on a slab in our DFT code, with a search for lower electronic states, 4 runs (162 to 165 atoms): 196 to 1,807 s each on 16 vCPUs (AMD EPYC, Intel Xeon).", "a search for a fragment's poses with the learned potential PET-MAD (123 atoms): 286 s on 16 vCPUs (AMD EPYC).", "a search for a step's saddles with the learned potential PET-MAD, 2 runs (123 to 165 atoms): 1,756 to 2,545 s each on 16 vCPUs (AMD EPYC).", "a search for a fragment's poses among spectators with the learned potential PET-MAD (165 atoms): 1,206 s on 16 vCPUs (AMD EPYC).", "rev-vdW-DF2 search for a saddle and its ends in our DFT code, with the learned potential PET-MAD choosing the steps (165 atoms): 3,697 s on 16 vCPUs (AMD EPYC).", "r²SCAN+rVV10 single point on a slab in our DFT code, with a search for lower electronic states, 2 runs (162 to 165 atoms): 373 to 427 s each on 16 vCPUs (AMD EPYC, Intel Xeon).", "optB88-vdW single point on a slab in our DFT code, with a search for lower electronic states, 2 runs (162 to 165 atoms): 100 to 160 s each on 16 vCPUs (AMD EPYC).", "RPBE single point on a slab in our DFT code, with a search for lower electronic states, 2 runs (162 to 165 atoms): 80 to 88 s each on 16 vCPUs (AMD EPYC).", "rev-vdW-DF2 force constants of an adsorbate by finite differences in our DFT code (165 atoms): 872 s on 16 vCPUs (AMD EPYC)."]}